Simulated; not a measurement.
{"formula": "NaCu3VS4", "space_group": "P-43m", "property": "relaxed structure and formation energy", "method": {"name": "r²SCAN", "program": "dft", "known_error": "On magnetic metals in our tests, it missed measured formation enthalpies by 0.08 eV per atom and volumes by 2% on average. Its competing phases and elements may have used any of our builds. Put on one zero, their energies agreed within 0.13 meV per atom in nine of ten, but about one magnetic run in fifty ended in another state."}, "notes": ["A learned potential took the relaxation's first steps, and DFT finished it. No distortion of lower symmetry was looked for, except any that an order of spins or orbitals brings, so the crystal may be unstable against one.", "The hull is built from a list of measured and predicted phases of these elements, in the same method. Most of those were relaxed by a learned potential and then loosely by DFT, which in a few left the potential's cell as it was.", "In our tests the cohesive energies of 22 transition metals missed by 0.4 eV per atom on average, and a compound carries its elements' errors in proportion.", "The states at the Fermi level are averaged over about 0.1 eV.", "The formation energy is relative to bcc Na, fcc Cu, bcc V and orthorhombic S₈.", "Our list of phases has no other structure of this formula, so none was compared.", "r²SCAN can give a metal moments that are too large, or that the real one lacks, and can choose the wrong order."], "caution": "Some of these results are doubtful; see the notes after them.", "values": {"formation_energy_eV_per_atom": -0.751, "energy_above_hull_meV_per_atom": 52, "cohesive_energy_eV_per_atom": 4.0, "band_gap_eV": 0.0, "states_at_fermi_level_per_eV_per_atom": 0.27, "unenhanced_sommerfeld_coefficient_mJ_per_K2_per_mol_of_atoms": 0.65, "density_g_per_cm3": 3.74, "volume_Å3_per_atom": 19.38, "magnetic_order": "ferromagnetic", "kind_of_order_is_decided_in_this_method": false, "net_moment_μB_per_formula_unit": 1.0, "dimensions_of_bonding": 3, "is_polar": false, "nearest_neighbours_Å": {"V–S": 2.21, "Cu–S": 2.36, "Na–S": 2.63}, "neighbours": {"Na": "4 S at 2.63 Å [NaS₄ tetrahedron]", "Cu": "4 S at 2.36 Å and 2 V at 2.79 Å [CuS₄ tetrahedron, angles 100 to 114°]", "V": "4 S at 2.21 Å and 6 Cu at 2.79 Å [VS₄ tetrahedron]", "S": "1 V at 2.21 Å, 3 Cu at 2.36 Å and 1 Na at 2.63 Å"}, "shortest_distances_of_other_pairs_Å": {"Na–Cu": 3.95, "Cu–Cu": 3.95}, "lowest_mixture_of_other_formulas": [{"formula": "Cu3VS4", "space_group": "P-43m", "share_of_atoms": 0.533, "formation_energy_eV_per_atom": -0.718, "structure_is_from": "the Materials Project"}, {"formula": "Na3Cu4S4", "space_group": "Pbam", "share_of_atoms": 0.244, "formation_energy_eV_per_atom": -0.756, "structure_is_from": "the Materials Project"}, {"formula": "NaVS2", "space_group": "R-3m", "share_of_atoms": 0.178, "formation_energy_eV_per_atom": -1.327, "structure_is_from": "the Materials Project"}, {"formula": "Cu", "share_of_atoms": 0.044}], "energy_above_that_mixture_meV_per_atom": 52}, "structure": {"cell": {"a": 5.588}, "sites": [["Na", "1a", 0, 0, 0], ["Cu", "3c", 0, 0.5, 0.5], ["V", "1b", 0.5, 0.5, 0.5], ["S", "4e", 0.2715, 0.2715, 0.2715]], "relaxed_in": "r²SCAN", "before_relaxation": {"source": "a calculated one, made by putting other elements into a structure from the Materials Project or the Crystallography Open Database and relaxing it with the learned potential PET-OMat", "space_group": "P-43m", "cell": {"a": 5.578}, "sites": [["Na", "1a", 0, 0, 0], ["Cu", "3c", 0, 0.5, 0.5], ["V", "1b", 0.5, 0.5, 0.5], ["S", "4e", 0.2703, 0.2703, 0.2703]]}}, "notes_on_the_results": {"notes": ["Through its 4 S, Na shares corners with 12 Cu and 4 V. Through its 4 S, Cu shares edges with 2 V, and corners with 4 Na and 8 Cu (Cu–S–Cu 114°). Through its 4 S, V shares edges with 6 Cu, and corners with 4 Na.", "The magnetic order is undecided, since the lowest states are too close to rank with confidence.", "A distortion to a lower symmetry strains the crystal by up to 1.5%, which is averaged out in the structure that is given.", "It has no gap, as the valence and conduction bands overlap, by at least 0.30 eV."]}, "run_times": {"relaxation_and_ground_state": ["The learned potential PET-OMat, first guess at the structure, which DFT may not use (9 atoms): 9 s on 4 vCPUs (AMD EPYC).", "r²SCAN single point, 15 runs: from 8 s (9 atoms, 256 k-points, light settings) to 28 s (18 atoms, 100 k-points, spin-polarised, light settings) on 4 vCPUs, summing to 3.9 min.", "r²SCAN single point, 8 runs (spin-polarised): from 14 s (18 atoms, 128 k-points, light settings) to 79 s (36 atoms, 64 k-points, light settings) on 16 vCPUs, summing to 4.3 min.", "r²SCAN relaxation, 2 runs (spin-polarised): 20 s (9 atoms, 256 k-points, 4 steps) and 22 s (18 atoms, 128 k-points, 5 steps) on 16 vCPUs (AMD EPYC).", "r²SCAN single point (18 atoms, 128 k-points, spin-polarised, light settings): 53 s on 4 vCPUs (Intel Xeon).", "r²SCAN single point with band energies, 4 runs (9 atoms, 490 k-points, spin-polarised): from 10 s (bands at 11 k-points) to 34 s (bands at 128 k-points) on 16 vCPUs, summing to 84 s.", "Together these used 2.0 vCPU-hours."]}}